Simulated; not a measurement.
{"formula": "Na2HPO3·5H2O", "space_group": "Pmn2_1", "property": "dielectric response", "method": {"name": "r²SCAN perturbation theory for the field, and r²SCAN+rVV10 finite displacements for the vibrations, at 0 K", "program": "dft"}, "notes": ["Harmonic stretches of bonds to H lie several per cent above the real ones.", "Any group that turns in the real crystal, and would add to the static permittivity, is held here in one orientation.", "The indices and the reflectance, at normal incidence, hold well below the gap and above the vibrations, and the polarisability is by Clausius and Mossotti's relation. A single permittivity is a mean over directions, and the single index and the reflectance follow from the mean electronic permittivity. The principal indices are listed lowest first, and the birefringence is their spread.", "Tensors have x along a and y in the plane of a and b, and a Born tensor is that of the atom at its site's listed position, with a row for each direction of the field. An element's sites are numbered in the structure's order.", "The listed frequencies are harmonic, at Γ and transverse, with each degenerate set given once. Stability away from Γ wasn't calculated.", "The static permittivity is for a cell that keeps its shape, so it leaves out any part from a piezoelectric strain.", "The remaining notes are on the crystal's structure and ground state.", "The gap in r²SCAN+rVV10 is typically 20 to 30% too narrow, by our tests."], "values": {"static_permittivity": 4.41, "electronic_permittivity": 2.14, "ionic_permittivity": 2.27, "refractive_index": 1.46, "principal_refractive_indices": [1.456, 1.459, 1.473], "birefringence": 0.017, "reflectance_below_the_gap": 0.035, "electronic_polarisability_Å3_per_formula_unit": 13.3, "static_permittivity_tensor": [[4.44, 0, 0], [0, 4.14, 0], [0, 0, 4.64]], "electronic_permittivity_tensor": [[2.13, 0, 0], [0, 2.17, 0], [0, 0, 2.12]], "born_charges_e": [{"site": "Na1", "mean": 1.05, "tensor": [[1.03, 0, 0], [0, 1.05, -0.07], [0, -0.03, 1.06]]}, {"site": "Na2", "mean": 1.05, "tensor": [[1.06, 0, 0], [0, 1.07, 0.09], [0, 0.07, 1.04]]}, {"site": "H1", "mean": -0.28, "tensor": [[-0.21, 0, 0], [0, -0.21, 0.04], [0, 0.04, -0.4]]}, {"site": "H2", "mean": 0.6, "tensor": [[1.09, -0.43, 0.05], [-0.3, 0.37, -0.01], [0.02, 0, 0.35]]}, {"site": "H3", "mean": 0.56, "tensor": [[0.53, -0.26, 0.14], [-0.34, 0.76, -0.29], [0.12, -0.22, 0.41]]}, {"site": "H4", "mean": 0.56, "tensor": [[0.4, -0.09, 0.23], [-0.03, 0.29, -0.16], [0.16, -0.23, 0.98]]}, {"site": "H5", "mean": 0.56, "tensor": [[0.33, 0.14, 0.03], [0.08, 0.95, 0.23], [0.02, 0.21, 0.4]]}, {"site": "H6", "mean": 0.55, "tensor": [[0.4, 0.19, 0.21], [0.15, 0.54, 0.33], [0.16, 0.33, 0.7]]}, {"site": "P", "mean": 2.67, "tensor": [[3.18, 0, 0], [0, 2.97, 0.29], [0, 0.08, 1.85]]}, {"site": "O1", "mean": -1.55, "tensor": [[-1.19, 0, 0], [0, -2.4, 0.28], [0, 0.28, -1.06]]}, {"site": "O2", "mean": -1.09, "tensor": [[-1.61, 0, 0], [0, -0.78, 0.03], [0, 0.01, -0.89]]}, {"site": "O3", "mean": -1.69, "tensor": [[-2.04, -0.3, -0.39], [-0.36, -1.58, -0.12], [-0.28, 0.04, -1.44]]}, {"site": "O4", "mean": -1.03, "tensor": [[-0.91, 0.06, -0.08], [0.13, -1.33, 0.08], [-0.06, 0.05, -0.86]]}, {"site": "O5", "mean": -1.03, "tensor": [[-0.92, -0.07, -0.26], [-0.06, -0.85, -0.1], [-0.18, -0.07, -1.34]]}], "infrared_active_frequencies_cm-1": [79, 85, 102, 108, 110, 118, 126, 132, 133, 135, 140, 145, 152, 154, 161, 177, 187, 188, 194, 204, 208, 219, 220, 225, 232, 238, 239, 242, 251, 254, 265, 270, 274, 276, 279, 294, 295, 314, 324, 456, 471, 486, 536, 545, 552, 585, 610, 617, 650, 658, 672, 686, 700, 719, 724, 725, 739, 756, 767, 782, 802, 844, 850, 851, 859, 875, 971, 984, 1034, 1040, 1047, 1048, 1099, 1102, 1647, 1655, 1662, 1675, 1676, 1683, 1708, 1714, 2397, 2401, 3377, 3377, 3382, 3422, 3437, 3447, 3454, 3460, 3476, 3478, 3480, 3491, 3543, 3546, 3580], "permittivity_that_each_adds": [0.02, 0.17, 0.08, 0.17, 0.0, 0.02, 0.0, 0.05, 0.01, 0.02, 0.0, 0.01, 0.02, 0.01, 0.0, 0.0, 0.0, 0.22, 0.04, 0.07, 0.0, 0.05, 0.0, 0.25, 0.01, 0.02, 0.02, 0.06, 0.04, 0.0, 0.0, 0.01, 0.0, 0.04, 0.0, 0.0, 0.0, 0.03, 0.01, 0.06, 0.01, 0.02, 0.06, 0.0, 0.01, 0.02, 0.01, 0.06, 0.02, 0.05, 0.03, 0.01, 0.11, 0.01, 0.0, 0.0, 0.03, 0.02, 0.0, 0.0, 0.01, 0.01, 0.0, 0.0, 0.0, 0.01, 0.01, 0.0, 0.04, 0.04, 0.0, 0.0, 0.05, 0.0, 0.0, 0.0, 0.0, 0.0, 0.01, 0.0, 0.0, 0.0, 0.0, 0.0, 0.01, 0.0, 0.0, 0.0, 0.0, 0.0, 0.0, 0.02, 0.01, 0.0, 0.0, 0.01, 0.0, 0.0, 0.0], "other_optical_frequencies_cm-1": [55, 81, 100, 136, 143, 168, 198, 206, 235, 248, 271, 301, 451, 585, 609, 668, 670, 680, 738, 752, 842, 1037, 1053, 1644, 1693, 3380, 3422, 3444, 3469, 3524], "highest_polar_longitudinal_frequency_cm-1": 3603}, "measured": ["Measured: refractive index 1.443 (at 589 nm, 298 K)."], "structure": {"cell": {"a": 7.061, "b": 6.401, "c": 8.981}, "sites": [["Na", "2a", 0, 0.0076, 0], ["Na", "2a", 0, 0.963, 0.424], ["H", "2a", 0, 0.3972, 0.4972], ["H", "4b", 0.1113, 0.6841, 0.1935], ["H", "4b", 0.1673, 0.9453, 0.7569], ["H", "4b", 0.2169, 0.3454, 0.8977], ["H", "4b", 0.208, 0.7137, 0.7969], ["H", "4b", 0.2517, 0.3651, 0.0683], ["P", "2a", 0, 0.3527, 0.6512], ["O", "2a", 0, 0.1162, 0.6669], ["O", "2a", 0, 0.776, 0.192], ["O", "4b", 0.1796, 0.4557, 0.7141], ["O", "4b", 0.2304, 0.8565, 0.8307], ["O", "4b", 0.2371, 0.2631, 0.9882]], "relaxed_in": "r²SCAN+rVV10", "starting_structure": "a measured one from the Crystallography Open Database"}, "ground_state": {"method": "r²SCAN+rVV10", "program": "dft", "energy_above_hull_meV_per_atom": 10, "magnetic_order": "none"}, "notes_on_the_results": {"notes": ["Light that passes straight through the layers has indices of 1.456 and 1.459, which differ by 0.003.", "For a field straight across the layers the static permittivity is 4.14. Of the 2.27 that the ions add to the mean permittivity, 0.25 comes from the vibration at 225 cm⁻¹ (kinetic energy 56% O and 41% Na) and 0.22 from that at 188 cm⁻¹ (65% O and 26% Na). The lowest vibration that adds 0.1 or more is at 85 cm⁻¹ (60% O, 18% Na and 16% P), and adds 0.17. The polar vibrations' mean frequency, weighted by what each adds and taken over inverse squares, is 173 cm⁻¹.", "The lowest optical vibration's kinetic energy is 64% O and 25% Na, and the highest one's 94% H.", "The remaining notes are on the crystal's structure and ground state.", "Its volume ends 5% smaller than in the measured structure from which it began. The calculation leaves out thermal and zero-point expansion."], "on_the_method": {"known_error": "In our tests against measurements, in r²SCAN, electronic permittivities of main-group and closed-shell compounds were typically 4% too high (65 crystals), and static ones under 20 were 4% off (85, mostly measured at room temperature), but no tested crystal was molecular or hydrogen-bonded."}}, "run_times": {"this_property": ["r²SCAN+rVV10 finite-difference Γ-point phonons with their ground state (44 atoms, 24 k-points): 3.1 min on 16 vCPUs (AMD EPYC).", "r²SCAN DFPT permittivity and Born charges with their ground state (44 atoms, 24 k-points, further k-points of its own for the field's response): 19 s on 16 vCPUs (AMD EPYC).", "Together these used 55 vCPU-minutes."]}}